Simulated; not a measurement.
{"formula": "CaBi2O4", "space_group": "Pnma", "property": "Bader charges", "method": {"name": "r²SCAN, with Bader's analysis of the density", "program": "our DFT code", "known_error": "In our tests on over 100 crystals, our DFT code's and VASP's mean charges of an element differed by 0.01 e in the median, and by about 0.3 e at most, in perchlorates, where our DFT code's match a calculation with all the electrons."}, "notes": ["Sites are numbered by element in the order of the structure's list, and are given only where an element's atoms differ by 0.05 e or more.", "A Bader charge is not an oxidation state: in a salt it's usually smaller, and in an alloy it also counts how the atoms share the space.", "Our own script averages the atoms' charges, and gives any maximum of the density on a bond between two like atoms of a non-metal or metalloid to those atoms.", "The values leave out spin–orbit coupling.", "The remaining notes are on the crystal's structure and ground state.", "With spin–orbit coupling a gap in r²SCAN is usually too narrow, so it needn't be nearer the real one than the gap without."], "caution": "The crystal's structure or ground state is in some doubt; see the notes after the results.", "values": {"mean_charges_e": {"Ca": 1.59, "Bi": 1.82, "O": -1.31}, "charges_of_unlike_sites_e": {"Bi1": 1.78, "Bi2": 1.86, "O1": -1.33, "O2": -1.33, "O3": -1.31, "O4": -1.25}, "mean_basin_volumes_Å3": {"Ca": 12.0, "Bi": 20.7, "O": 14.6}}, "structure": {"cell": {"a": 10.35, "b": 3.33, "c": 12.965}, "sites": [["Ca", "4c", 0.2122, 0.25, 0.1584], ["Bi", "4c", 0.0329, 0.25, 0.3628], ["Bi", "4c", 0.097, 0.25, 0.9005], ["O", "4c", 0.1209, 0.25, 0.6278], ["O", "4c", 0.3367, 0.25, 0.7899], ["O", "4c", 0.3994, 0.25, 0.5456], ["O", "4c", 0.4721, 0.25, 0.3002]], "relaxed_in": "r²SCAN", "starting_structure": "a calculated one from the Materials Project"}, "ground_state": {"method": "r²SCAN", "program": "our DFT code", "energy_above_hull_meV_per_atom": 114, "magnetic_order": "none"}, "notes_on_the_results": {"notes": ["The remaining notes are on the crystal's structure and ground state.", "The crystal's relaxation moved far from the starting structure.", "The crystal lies 114 meV per atom above another structure of this formula, one from the Materials Project in space group C2/c.", "Without spin–orbit coupling, a wide gap in r²SCAN of an oxide of Bi is typically within about 10% of the measured edge of absorption."]}, "run_times": {"this_property": ["Our DFT code, r²SCAN single point with Bader charges (28 atoms, 108 k-points): 33 s on 16 vCPUs (Intel Xeon)."]}}